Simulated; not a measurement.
{"formula": "Ta3Nb4Au2", "space_group": "C2/m", "property": "Bader charges", "method": {"name": "r²SCAN, with Bader's analysis of the density", "program": "our DFT code", "known_error": "In our tests on over 100 crystals, our DFT code's and VASP's mean charges of an element differed by 0.01 e in the median, and by about 0.3 e at most, in perchlorates, where our DFT code's match a calculation with all the electrons."}, "notes": ["Sites are numbered by element in the order of the structure's list, and are given only where an element's atoms differ by 0.05 e or more.", "A Bader charge is not an oxidation state: in a salt it's usually smaller, and in an alloy it also counts how the atoms share the space.", "Our own script averages the atoms' charges, and gives any maximum of the density on a bond between two like atoms of a non-metal or metalloid to those atoms.", "Electrons between the atoms, as in an electride, count as an atom's unless the density has a maximum there.", "The values leave out spin–orbit coupling."], "structure": {"cell": {"a": 10.061, "b": 3.503, "c": 9.582, "beta": 108.28}, "sites": [["Ta", "2a", 0, 0, 0], ["Ta", "4i", 0.3389, 0, 0.4499], ["Nb", "4i", 0.0036, 0, 0.6689], ["Nb", "4i", 0.339, 0, 0.1042], ["Au", "4i", 0.3268, 0, 0.7729]], "relaxed_in": "r²SCAN", "starting_structure": "a calculated one from the Alexandria database"}, "values": {"mean_charges_e": {"Ta": 0.37, "Nb": 0.47, "Au": -1.49}, "charges_of_unlike_sites_e": {"Ta1": 0.42, "Ta2": 0.34}, "mean_basin_volumes_Å3": {"Ta": 17.2, "Nb": 16.1, "Au": 22.1}}, "ground_state": {"method": "r²SCAN", "program": "our DFT code", "energy_above_hull_meV_per_atom": 94, "magnetic_order": "none"}, "run_times": {"this_property": ["Our DFT code, r²SCAN single point with Bader charges (9 atoms, 675 k-points): 18 s on 16 vCPUs (Intel Xeon)."]}}